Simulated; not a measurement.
{"formula": "ZrIr3B2", "space_group": "P6/mmm", "property": "plasma frequency and Fermi velocity", "method": {"name": "r²SCAN", "program": "The DFT code and BoltzTraP2 26.3.1", "known_error": "In our tests on 28 metals, its plasma frequencies missed the measured ones by 13% in the median and were mostly too high, most of all in the magnets Fe and FeSn, at 1.7 and 2.6 times the measured."}, "notes": ["BoltzTraP2 interpolated the bands from 528 irreducible k-points. The sums over the Fermi surface are at 300 K, without spin–orbit coupling. The plasma frequency is Drude's, unscreened. All electrons are taken to have one mean free path λ, which isn't calculated. Correlations that make electrons heavier are left out."], "caution": "The crystal's structure or ground state is in some doubt; see the notes after the results.", "structure": {"cell": {"a": 5.425, "c": 3.041}, "sites": [["Zr", "1a", 0, 0, 0], ["Ir", "3g", 0.5, 0, 0.5], ["B", "2c", "1/3", "2/3", 0]], "relaxed_in": "r²SCAN", "starting_structure": "a calculated one from the Alexandria database"}, "values": {"plasma_frequency_eV": 4.9, "rms_fermi_velocity_1e5_m_per_s": 5.91, "resistivity_times_mean_free_path_1e-16_ohm_m2": 12.8, "lowest_plasma_frequency_eV": 3.42, "highest_plasma_frequency_eV": 6.98, "resistivity_times_mean_free_path_along_best_axis_1e-16_ohm_m2": 6.54, "resistivity_times_mean_free_path_along_worst_axis_1e-16_ohm_m2": 24.4}, "ground_state": {"method": "r²SCAN", "program": "dft", "energy_above_hull_meV_per_atom": 63, "magnetic_order": "none"}, "notes_on_the_results": {"notes": ["The plasma frequency is 3.42 eV in the ab plane and 6.98 along c, with a root mean square of 4.90. On their own k-mesh, these sums have 0.34 states per eV and atom at the Fermi level.", "The resistivity times λ is 24.4 × 10⁻¹⁶ Ω m² in the ab plane and 6.54 along c, with a harmonic mean of 12.8.", "The remaining notes are on the crystal's structure and ground state.", "Another structure of this formula, one built by analogy in space group R-3m, lies 19 meV per atom below the crystal."]}, "run_times": {"this_property": ["r²SCAN single point with band energies, 4 runs (6 atoms, 832 k-points): from 9 s (bands at 96 k-points) to 15 s (bands at 320 k-points) on 4 vCPUs (AMD EPYC), summing to 49 s.", "r²SCAN single point with band energies (6 atoms, 832 k-points, bands at 528 k-points): 10 s on 16 vCPUs (AMD EPYC).", "BoltzTraP2, band interpolation and Boltzmann transport, 3 runs (6 atoms, 4 bands): from 9 s (96 irreducible k-points) to 9 s (528 irreducible k-points) on 4 vCPUs (Intel Xeon), summing to 27 s.", "Together these used 7.7 vCPU-minutes."]}}